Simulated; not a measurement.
{"formula": "GdPd2Au3", "space_group": "Imm2", "property": "band gap", "method": {"name": "HSE06, without phonons or spin–orbit coupling", "program": "dft", "known_error": "In our tests HSE06 closed several narrow gaps, of up to 0.3 eV, and an optical one of 0.75 eV. A zero can also be false where the real crystal has a lower symmetry."}, "notes": ["The remaining notes are on the crystal's structure and ground state.", "r²SCAN can choose the wrong magnetic order in a metal."], "caution": "The crystal's structure or ground state is in some doubt; see the notes after the results.", "structure": {"cell": {"a": 5.392, "b": 5.444, "c": 7.589}, "sites": [["Gd", "2a", 0, 0, 0], ["Pd", "4d", 0, 0.2493, 0.3714], ["Au", "2b", 0, 0.5, 0.7425], ["Au", "4c", 0.2495, 0, 0.6204]], "relaxed_in": "r²SCAN", "starting_structure": "a guess, made by putting other elements into another crystal's structure, and relaxing or resizing it with learned potentials"}, "values": {"band_gap_eV": 0.0}, "ground_state": {"method": "r²SCAN", "program": "dft", "energy_above_hull_meV_per_atom": 0, "band_gap_eV": 0.0, "band_gap_with_spin_orbit_eV": 0.0, "magnetic_order": "ferromagnetic", "kind_of_order_is_decided_in_this_method": false}, "notes_on_the_results": {"notes": ["Neither spin has a gap at the Fermi level in HSE06.", "The remaining notes are on the crystal's structure and ground state.", "The magnetic order is undecided, since the lowest states are too close to rank with confidence."]}, "run_times": {"this_property": ["HSE06 single point with band energies, 2 runs (6 atoms, 5×5×5 k-mesh, bands at 9 k-points, spin-polarised): 62 to 72 s each on 16 vCPUs (Intel Xeon).", "PBEsol+U single point, 2 runs (6 atoms, 3×3×3 k-mesh, spin-polarised): 8 to 9 s each on 4 vCPUs (Intel Xeon).", "PBEsol+U search for the lowest filling of the orbitals (6 atoms, 3×3×3 k-mesh, spin-polarised, light settings): 9 s on 4 vCPUs (Intel Xeon).", "Together these used 37 vCPU-minutes."]}}